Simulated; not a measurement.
{"material": "amorphous Si₇₁Zr₂₃P₆ oxide", "nominal_atomic_percent": {"O": 67.0, "P": 1.98, "Si": 23.43, "Zr": 7.59}, "how_its_cells_were_made": "The learned potential PET-MAD-S 1.6 cooled 6 melts of about 100 atoms (starting temperature 3800 to 4500 K) at 85 to 98 K/ps, with its pressure corrected to DFT's, to 45% of their starting temperature, and then to 300 K in a few ps. VASP, in r²SCAN+rVV10 without spin, then relaxed each glass's atoms and volume at 0 K. Springs kept the hot anions from pairing. So fast a quench leaves more disorder than a real glass has, and the composition may really crystallise or unmix.", "cell": "Number 2 of 6. One cell's values scatter about the glass's.", "atoms_in_the_cell": {"O": 65, "P": 2, "Si": 23, "Zr": 7}, "structure": {"method": "A learned potential's quench, last relaxed in r²SCAN+rVV10 by our DFT code.", "cubic_cell_side_angstrom": 11.276, "positions_angstrom": {"O": [[5.58, 1.16, 3.56], [8.07, 7.6, 3.31], [8.55, 4.49, 8.13], [1.2, 9.36, 5.74], [6.57, 6.19, 7.74], [0.39, 5.77, 3.41], [1.69, 7.3, 1.06], [4.35, 1.1, 9.45], [0.85, 9.68, 9.26], [9.8, 1.04, 2.79], [7.97, 2.29, 9.59], [10.54, 4.88, 6.47], [10.46, 3.56, 2.67], [4.61, 5.88, 9.86], [9.35, 2.38, 7.01], [1.82, 3.96, 2.25], [6.44, 9.31, 2.33], [3.31, 1.58, 1.59], [1.28, 8.3, 3.41], [8.18, 6.59, 9.77], [10.55, 10.22, 4.2], [5.28, 10.83, 0.47], [4.05, 10.17, 2.71], [6.42, 6.98, 5.34], [5.74, 10.69, 5.52], [10.73, 7.42, 5.49], [9.02, 6.89, 7.27], [8.69, 5.72, 4.92], [7.99, 11.15, 4.3], [1.74, 10.75, 3.36], [2.12, 5.3, 10.58], [6.16, 8.25, 9.98], [8.98, 9.82, 2.24], [6.79, 1.93, 5.6], [7.96, 7.9, 0.7], [3.15, 2.56, 7.59], [4.42, 6.57, 6.87], [7.9, 2.85, 3.21], [1.92, 6.81, 5.4], [0.38, 7.19, 10.14], [3.03, 6.08, 3.18], [3.87, 0.08, 7.02], [11.08, 3.35, 8.56], [5.69, 3.04, 8.15], [1.83, 10.33, 0.37], [2.98, 1.59, 5.08], [2.87, 8.05, 9.35], [3.87, 3.39, 10.13], [0.89, 7.57, 7.7], [8.1, 0.21, 11.07], [6.38, 2.2, 0.42], [8.97, 2.53, 0.78], [9.61, 0.16, 8.82], [4.04, 4.83, 1.02], [5.12, 9.29, 7.54], [5.83, 4.61, 5.85], [11.26, 5.31, 0.83], [6.35, 0.23, 7.76], [4.2, 8.45, 0.99], [1.25, 0.86, 6.96], [6.63, 5.28, 3.33], [8.6, 9.21, 9.8], [4.28, 3.65, 3.34], [10.51, 10.5, 11.13], [0.88, 0.92, 9.94]], "P": [[5.27, 10.69, 7.03], [5.74, 6.03, 6.38]], "Si": [[1.03, 6.26, 0.02], [8.12, 6.04, 8.29], [3.68, 4.92, 10.72], [5.1, 9.67, 1.55], [7.85, 1.83, 11.12], [9.33, 10.91, 3.38], [6.59, 0.58, 4.7], [9.94, 3.81, 7.53], [0.82, 9.77, 4.22], [9.19, 10.66, 10.19], [0.32, 4.61, 2.26], [9.24, 2.53, 2.38], [1.66, 6.67, 3.81], [4.27, 2.56, 8.76], [0.89, 7.82, 6.15], [0.73, 10.7, 10.53], [3.32, 4.61, 2.46], [1.27, 8.13, 9.15], [2.77, 1.29, 6.64], [9.77, 6.23, 5.99], [7.44, 6.39, 4.13], [7.69, 8.03, 10.39], [7.88, 8.65, 2.11]], "Zr": [[11.15, 1.36, 8.31], [4.7, 7.56, 8.82], [3.47, 0.79, 3.32], [6.17, 3.45, 4.04], [7.34, 2.05, 7.75], [4.63, 1.36, 0.12], [2.43, 9.03, 1.68]]}}, "density": {"method": "The volume that VASP's r²SCAN+rVV10 gave after the learned potential's quench.", "known_error": "It was 4% from the measured density (root mean square) in 45 oxide glasses and dense films.", "g_per_cm3": 2.76}, "thermal_conductivity": {"method": "Calculated by the harmonic theory of Allen and Feldman, in r²SCAN+rVV10 without spin, by our plane-wave PAW DFT code. That relaxed the cell's atoms again at its volume, to 0.003 eV/Å, and found its force constants by perturbation theory, at 500 eV and Γ. They were interpolated to 4×4×4 wavevectors, with the long-ranged forces of the Born charges. A mode's diffusivity sums its couplings to the others by the heat flux, and we gave that sum's delta function a Gaussian's standard deviation of 1.5 meV, which is four spacings of the lower half of the modes. The modes have Bose–Einstein statistics, and the structure is frozen at every temperature. Anharmonicity, the long free paths of sound waves, any electrons' heat and a film's interfaces are left out.", "known_error": "It usually reads low, and it failed its check on films. For about 55 bulk oxide glasses at room temperature, it gave a median 0.8 of the measured value, and 0.65 to 1.1 for eight in ten. About a quarter of those were measured as diffusivities, which we multiplied by our own heat capacities. For 19 oxide and nitride films the median was 0.8 too, but that range was 0.5 to 1.6, and it predicted the changes between one laboratory's films no better than assuming none. In–Zn and In–Ga–Zn oxides read 0.45 to 0.75, and no oxide of Hf or Zr could be checked. Other temperatures are nearly unchecked, and the cold values can be much lower still, as Si₃N₄'s was at 100 K.", "at_300_k_w_per_m_k": 0.687, "along_x_y_and_z_at_300_k_w_per_m_k": [0.634, 0.664, 0.763], "by_temperature_w_per_m_k": {"100 K": 0.382, "150 K": 0.502, "200 K": 0.583, "250 K": 0.641, "300 K": 0.687, "400 K": 0.751, "500 K": 0.794, "600 K": 0.823}}, "dielectric_response": {"method": "Perturbation theory in r²SCAN+rVV10 by our DFT code, on a shifted 2×2×2 mesh, with the ions' part from the harmonic modes at Γ. One soft mode can dominate that part in a cell.", "known_error": "These weren't themselves checked against measurements. In 356 oxide cells both constants were a median 2% above those of a method in VASP, whose static constant erred by about 25% against measured oxides. That one was 1.6 to 1.8 times too high for five of nine films with much La or Zr, and only 0.4 to 0.6 of the four highest measured constants, those of Nb₂O₅, SrTa₂O₆, LaLuO₃ and a bismuth borate.", "electronic_dielectric_constant": 2.5, "static_dielectric_constant": 5.66, "mean_born_charges_e": {"O": -1.76, "P": 3.68, "Si": 3.32, "Zr": 4.35}}, "run_times": ["r²SCAN+rVV10 relaxation, perturbation theory with a field and Allen–Feldman sums in our DFT code (97 atoms): 466 s on 16 vCPUs (AMD EPYC)."]}